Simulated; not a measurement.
{"formula": "Zr2Ta3W", "space_group": "R-3m", "property": "relaxed structure and formation energy", "method": {"name": "r²SCAN", "program": "dft", "known_error": "On alloys and other crystals with few anions or none in our tests, it missed measured formation enthalpies by 0.05 eV per atom and volumes by 1.5% on average. Its competing phases and elements may have used any of our builds. Put on one zero, their energies agreed within 0.13 meV per atom in nine of ten, but about one magnetic run in fifty ended in another state."}, "notes": ["A learned potential took the relaxation's first steps, and DFT finished it. No distortion of lower symmetry was looked for, except any that an order of spins or orbitals brings, so the crystal may be unstable against one.", "The values with spin–orbit coupling rest on a further run, with no atom moved. All the others leave it out.", "The hull is built from a list of measured and predicted phases of these elements, in the same method. Most of those were relaxed by a learned potential and then loosely by DFT, which in a few left the potential's cell as it was.", "In our tests the cohesive energies of 22 transition metals missed by 0.4 eV per atom on average, and a compound carries its elements' errors in proportion.", "The states at the Fermi level are averaged over about 0.1 eV.", "The formation energy is relative to ω-Zr (lower in r²SCAN than its usual form), bcc Ta and bcc W.", "Our list of phases has no other structure of this formula, so none was compared."], "structure": {"cell": {"a": 5.636, "c": 12.931}, "sites": [["Zr", "6c", 0, 0, 0.3743], ["Ta", "9d", 0.5, 0, 0.5], ["W", "3a", 0, 0, 0]], "relaxed_in": "r²SCAN", "before_relaxation": {"source": "a guess, made by putting other elements into another crystal's structure, and relaxing or resizing it with learned potentials", "space_group": "R-3m", "cell": {"a": 5.612, "c": 13.143}, "sites": [["Zr", "6c", 0, 0, 0.3751], ["Ta", "9d", 0.5, 0, 0.5], ["W", "3a", 0, 0, 0]]}}, "values": {"formation_energy_eV_per_atom": 0.004, "energy_above_hull_meV_per_atom": 46, "cohesive_energy_eV_per_atom": 7.2, "band_gap_eV": 0.0, "states_at_fermi_level_per_eV_per_atom": 1.48, "unenhanced_sommerfeld_coefficient_mJ_per_K2_per_mol_of_atoms": 3.49, "density_g_per_cm3": 12.73, "volume_Å3_per_atom": 19.76, "magnetic_order": "none", "formation_energy_with_spin_orbit_eV_per_atom": 0.002, "band_gap_with_spin_orbit_eV": 0.0, "states_at_fermi_level_with_spin_orbit_per_eV_per_atom": 1.35, "dimensions_of_bonding": 3, "is_polar": false, "nearest_neighbours_Å": {"Ta–W": 2.7, "Zr–Ta": 3.14}, "neighbours": {"Zr": "9 Ta (3 at 3.14 and 6 at 3.25 Å), 4 Zr (1 at 3.25 and 3 at 3.42 Å) and 3 W at 3.30 Å", "Ta": "2 W at 2.70 Å, 4 Ta at 2.82 Å and 6 Zr (2 at 3.14 and 4 at 3.25 Å) [icosahedron]", "W": "6 Ta at 2.70 Å and 6 Zr at 3.30 Å [icosahedron]"}, "lowest_mixture_of_other_formulas": [{"formula": "Ta3W", "space_group": "Immm", "share_of_atoms": 0.667, "formation_energy_eV_per_atom": -0.064, "structure_is_from": "Alexandria"}, {"formula": "Zr", "share_of_atoms": 0.333}], "energy_above_that_mixture_meV_per_atom": 46}, "notes_on_the_results": {"notes": ["The relaxed crystal is itself among the listed phases, one built by analogy with a form of Zr₂V₃Fe.", "No lower state came from starting with parallel or opposed spins. The first, coarse run had moments, which died in the relaxation."]}, "run_times": {"relaxation_and_ground_state": ["The learned potential PET-MAD, first guess at the structure, which DFT may not use (6 atoms): 12 s on 4 vCPUs (Intel Xeon).", "r²SCAN single point, 16 runs: from 6 s (6 atoms, 7×7×7 k-mesh, light settings) to 35 s (6 atoms, 7×7×7 k-mesh, spin-polarised, light settings) on 4 vCPUs (AMD EPYC), summing to 4.5 min.", "r²SCAN single point, 2 runs (12 atoms, 200 k-points, spin-polarised, light settings): 15 to 21 s each on 16 vCPUs.", "r²SCAN relaxation, 2 runs (6 atoms, 7×7×7 k-mesh, spin-polarised, 6 steps): 11 to 12 s each on 16 vCPUs (AMD EPYC).", "r²SCAN single point with band energies (6 atoms, 432 k-points, bands at 189 k-points): 18 s on 4 vCPUs (AMD EPYC).", "r²SCAN single point with density of states (6 atoms, 175 k-points, 1,400-point k-mesh for the density of states): 13 s on 4 vCPUs (AMD EPYC).", "r²SCAN+SOC single point with density of states (6 atoms, 175 k-points, 1,400-point k-mesh for the density of states): 14 s on 16 vCPUs (AMD EPYC).", "Together these used 40 vCPU-minutes."]}}